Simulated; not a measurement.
{"step": "MoOI2* → MoI2* + O*", "face": "tetragonal MoSi₂(112)", "about": "Part of a network of reactions for the thermal atomic layer deposition of MoSi2 on itself. The slab was cut from the crystal at rev-vdW-DF2's lattice (a = 3.215, c = 7.867 Å), and is 8.3 Å thick, with its lowest 57% of atoms held and Si outermost. In rev-vdW-DF2 it had the lowest surface energy of 19 endings of 9 low-index faces that aren't polar, each in its smallest cell, at chemical potentials midway between those of the film's equilibria with its two neighbouring solids. In rev-vdW-DF2's tests of this slab with Cl, CO and an adatom, a finer k-mesh than the energies' moved an energy of adsorption by up to 0.02 eV (1.8%), a wider cell (where the site was the same) by 0.03 eV (2.3%), and more held layers by 0.09 eV (7.4%), where the percentages are of those energies' mean size. Its outer atoms shift off their symmetric places, in patterns that lie within 0.02 eV a cell of one another. The film is taken to be this form of the crystal, though it may grow in another, or be amorphous.", "method": "Plane-wave PAW DFT in our DFT code. rev-vdW-DF2 made the structures and vibrations, from starts that learned potentials proposed, and r²SCAN+rVV10, optB88-vdW and RPBE are single points on those structures. optB88-vdW is close kin to rev-vdW-DF2, so their agreement shows little, and RPBE has no dispersion, so it binds large fragments too weakly. A star marks what is adsorbed. Each fragment is alone in its cell on a clean face, where a film that grows is crowded and rough. Energies are electronic, with no zero-point energy unless they say so. The slab is Mo24Si60, with its lowest 48 atoms held, in a cell of 1.24 nm² by 25 Å, with a dipole correction. Its k-mesh is 2×2 shifted for structures and 3×3 for energies, which are extrapolated from a Gaussian smearing of 0.2 eV. Each energy had a search for lower electronic states. rev-vdW-DF2's also tested for a magnet, and the other methods have spin only where it found one. Wavenumbers are with the slab held still, so by the reduced mass the stretch of a bond to one of its atoms is too low, by up to about half where that atom is much the lighter. Reactants and products are each at their lowest found, and apart, from runs that aren't among those timed here. Atoms count as bonded within 1.22 times the sum of their covalent radii plus 0.1 Å, and hollows of different stacking aren't told apart.", "search": "The learned potential PET-MAD began 18 scans and 40 guesses with the bonds half made, and refined the lowest, which it also tried at 24 other places. Another learned potential climbed from 32 copies of the lowest tops. DFT tried 1 of the lowest paths, and a lower one may exist. Moves between sites and conformers are taken to be faster than the step. One calculator jumped between all these structures, which is the likely cause of any warning on its trajectory's energy.", "known_errors": ["Against 15 barriers of small molecules on Ru, Rh, Ir and NiAl, derived from measurements (three are those of functionals that match molecular beams, one of them RPBE), the mean absolute error was 0.41 eV (46% of the mean size) in rev-vdW-DF2, 0.50 (55%) in r²SCAN+rVV10, 0.35 (39%) in optB88-vdW and 0.16 (18%) in RPBE. On average rev-vdW-DF2 put the 7 from the gas 0.56 eV (77%) too low, the 5 splittings on the surface 0.29 eV (31%) too low and the 3 recombinations 0.28 eV (22%) too high. In rev-vdW-DF2, 29 differences between them of over 0.2 eV (0.87 on average) were 58% off, and 86% had the right sign. So rev-vdW-DF2 missed our pass mark (0.2 eV and 25%, with differences under 50% off and 85% right in sign). RPBE met it. Trends between faces are barely tested. No measured case had a halogen, a precursor or a large ligand, or was on Mo or a silicide.", "In all 26 whole reactions that were checked against tabulated enthalpies (of metal halides, carbonyls and RuO₄), all four methods put the way from the gaseous precursor to the film too far uphill, by a mean 1.6 to 1.9 eV a molecule (47% to 57% of the mean size). Their spread doesn't show this error, and how it's shared among the steps is unknown.", "A random 162 steps were searched again on PET-MAD alone, about three times as hard and from another seed. In rev-vdW-DF2 its top was over 0.1 eV lower (about 14% of a typical barrier) in 24, and that much higher in 11. Only 10 of the lower ones were converged saddles that lead to the products, and those were at most 0.5 eV lower.", "As a test of the program alone, VASP made r²SCAN+rVV10 single points on the same structures for 1099 steps of smaller fragments without spin. Its barriers differed from our DFT code's by a mean 0.004 eV (0.6% of their mean size), and by at most 0.03."], "outcome": "The top is a saddle that was converged on DFT's forces, with a negative curvature along its mode. DFT relaxations from its two sides gave the structures before and after it. Those could stop at 0.05 eV/Å, so either may be a shelf and no true minimum.", "top_above_the_reactants_eV": {"rev-vdW-DF2": 0.33, "r²SCAN+rVV10": 0.42, "optB88-vdW": 0.34, "RPBE": 0.31, "range": "0.11 eV, 31% of their mean size (0.09 eV without RPBE)"}, "reaction_energy_eV": {"rev-vdW-DF2": -0.59, "r²SCAN+rVV10": -0.59, "optB88-vdW": -0.6, "RPBE": -0.72, "range": "0.13 eV, 21% of their mean size (0.01 eV without RPBE)", "signs": "agree"}, "rates": {"about": "By transition-state theory, at kT/h over the highest in free energy of the top and the two sides, with no tunnelling, diffusion or count of equivalent paths. Where two fragments meet, a constant is per site, and is to be multiplied by both coverages. The adsorbate's atoms vibrate harmonically on a rigid slab, with imaginary modes and those under 50 cm⁻¹ raised to that, which understates the entropy of what is loosely bound.", "°C": [200, 300, 400], "forward": {"rev-vdW-DF2_zero_point_change_to_the_top_eV": -0.02, "rev-vdW-DF2_prefactor_over_the_top_at_300_°C_per_s": "5.1e+12", "log10_rate_constant_per_s": {"rev-vdW-DF2": [9.4, 10.0, 10.5], "r²SCAN+rVV10": [8.5, 9.2, 9.8], "optB88-vdW": [9.4, 10.0, 10.4], "RPBE": [9.7, 10.2, 10.6], "range": [1.2, 1.0, 0.8], "range_without_RPBE": [0.9, 0.8, 0.7]}}, "backward": {"rev-vdW-DF2_zero_point_change_to_the_top_eV": -0.02, "rev-vdW-DF2_prefactor_over_the_top_at_300_°C_per_s": "6.6e+12", "log10_rate_constant_per_s": {"rev-vdW-DF2": [3.3, 5.0, 6.2], "r²SCAN+rVV10": [2.3, 4.1, 5.5], "optB88-vdW": [3.1, 4.8, 6.0], "RPBE": [2.2, 4.0, 5.4], "range": [1.1, 1.0, 0.8], "range_without_RPBE": [1.0, 0.9, 0.7]}}}, "in_rev-vdW-DF2": {"apart": {"MoOI2*": "Mo to 2 Mo and 4 Si; I to 1 Si (×2); O to 1 Mo and 1 Si", "MoI2*": "Mo to 2 Mo and 5 Si; I to 1 Si (×2)", "O*": "O to 1 Mo and 2 Si"}, "along_the_path": {"before": {"eV_against_the_top_on_the_structures_mesh": -0.08, "parting_Mo1–O4_Å": 2.06, "bonded": "Mo to 2 Mo and 5 Si; I to 1 Si (×2); O to 1 Mo and 1 Si"}, "top": {"eV_against_the_top_on_the_structures_mesh": 0.0, "parting_Mo1–O4_Å": 2.25, "bonded": "Mo to 2 Mo and 5 Si; I to 1 Si (×2); O to 1 Mo and 1 Si"}, "after": {"eV_against_the_top_on_the_structures_mesh": -0.51, "parting_Mo1–O4_Å": 3.03, "bonded": "Mo to 2 Mo and 5 Si; I to 1 Si (×2); O to 1 Mo and 2 Si"}}, "at_the_top": {"bonds_to_the_slab_Å": {"Mo1–Si(s)": [2.5, 2.54, 2.54, 2.54, 2.7], "Mo1–Mo(s)": [3.07, 3.3], "I2–Si(s)": [2.66], "I3–Si(s)": [2.63], "O4–Si(s)": [1.72], "O4–Mo(s)": [2.21]}, "own_bonds_Å": {"Mo1–I2": 2.88, "Mo1–I3": 2.89, "Mo1–O4": 2.25}, "bader_charge_e": -1.67, "bader_charges_e": {"Mo1": 0.48, "I2": -0.38, "I3": -0.37, "O4": -1.4}, "work_function_eV": {"clean": 4.58, "with_it": 4.65}, "d_band_centre_of_the_bonded_atoms_when_clean_eV": -0.28, "largest_move_of_a_slab_atom_Å": 0.68, "wavenumbers_cm-1": "69i 35 41 53 69 108 115 187 196 232 357 553", "structure_Å": "Mo1 0.00 0.00 0.72; I2 0.97 -1.85 2.71; I3 -1.94 0.93 2.66; O4 0.75 2.11 0.52; Si(s) 0.11 -0.09 -1.77; Mo(s) -0.68 2.32 -1.16; Mo(s) 2.54 -0.90 -1.18; Si(s) 1.99 1.42 -0.43; Si(s) -1.54 -1.66 -0.43; Si(s) -2.33 0.76 0.06; Si(s) 0.88 -2.29 0.08"}}, "run_times": ["a search for a fragment's poses with the learned potential PET-MAD (88 atoms): 761 s on 16 vCPUs (Intel Xeon).", "a search for a step's saddles with the learned potential PET-MAD (88 atoms): 986 s on 16 vCPUs (AMD EPYC).", "rev-vdW-DF2 search for a saddle and its ends in our DFT code, with the learned potential PET-MAD choosing the steps (88 atoms): 1,811 s on 16 vCPUs (Intel Xeon).", "rev-vdW-DF2 relaxation of a slab in our DFT code (84 atoms): 23 s on 16 vCPUs (AMD EPYC).", "rev-vdW-DF2 single point on a slab in our DFT code, with a search for lower electronic states, 3 runs (84 to 88 atoms): 16 to 233 s each on 16 vCPUs (AMD EPYC).", "r²SCAN+rVV10 single point on a slab in our DFT code, with a search for lower electronic states, 2 runs (84 to 88 atoms): 92 to 99 s each on 16 vCPUs (AMD EPYC).", "optB88-vdW single point on a slab in our DFT code, with a search for lower electronic states, 2 runs (84 to 88 atoms): 29 to 96 s each on 16 vCPUs (AMD EPYC).", "RPBE single point on a slab in our DFT code, with a search for lower electronic states, 2 runs (84 to 88 atoms): 41 s each on 16 vCPUs (AMD EPYC).", "searches for saddles and their ends with a learned potential, and not DFT (88 atoms): 24 s on one shared H100.", "rev-vdW-DF2 force constants of an adsorbate by finite differences in our DFT code (88 atoms): 482 s on 16 vCPUs (AMD EPYC)."]}